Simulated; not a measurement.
{"formula": "Ce5C2Br9", "space_group": "Pnma", "property": "refractive index and optical absorption", "method": {"name": "r²SCAN+U by independent particles, moved to HSE06's gap, without excitons, local fields, phonons or spin–orbit coupling", "program": "dft", "known_error": "We have no test on magnets, and in our tests on 54 other crystals with direct gaps over 1.2 eV, it missed the refractive index measured below the gap by 3% on average."}, "notes": ["Spin–orbit coupling, which is left out, splits a partly filled f shell, and may change the gap and this spectrum markedly.", "The onsets share the error of HSE06's gap. We have no test on such magnets, and in our tests on 44 magnetic insulators of 3d metals HSE06 missed the measured gap by 0.7 eV on average.", "Coordinates of k are in the reciprocal axes of the conventional cell.", "The remaining notes are on the crystal's structure and ground state.", "In our tests on UO₂, CeO₂ and CeF₃, the gap in r²SCAN+U was about 1 to 3 eV too narrow (against the measured gaps in Chen and Kaltsoyannis, J. Phys. Chem. C 126, 11426, 2022; Lukens et al., Chemical Science, 2023; and Itoh et al., Journal of Luminescence, 2009).", "r²SCAN+U can choose the wrong magnetic order, or give one to a crystal that really has none."], "caution": "Some of these results are doubtful; see the notes after them.", "structure": {"cell": {"a": 11.31, "b": 9.929, "c": 16.673}, "sites": [["Ce", "4c", 0.0376, 0.25, 0.0648], ["Ce", "4c", 0.069, 0.25, 0.8416], ["Ce", "4c", 0.366, 0.25, 0.1455], ["Ce", "8d", 0.1918, 0.5468, 0.4484], ["C", "4c", 0.1793, 0.25, 0.9561], ["C", "4c", 0.2553, 0.25, 0.0269], ["Br", "4c", 0.1183, 0.25, 0.4365], ["Br", "4c", 0.1341, 0.25, 0.2262], ["Br", "4c", 0.3399, 0.25, 0.7907], ["Br", "8d", 0.0688, 0.0359, 0.6085], ["Br", "8d", 0.1149, 0.5726, 0.0594], ["Br", "8d", 0.1311, 0.5508, 0.8233]], "relaxed_in": "r²SCAN+U (U = 1 eV on Ce)", "starting_structure": "a measured one from the Crystallography Open Database"}, "values": {"refractive_index_at_long_wavelengths": 2.16, "electronic_permittivity": 4.67, "refractive_index_at_589_nm": 2.3, "refractive_index_at_589_nm_by_polarisation": {"along a": 2.3, "along b": 2.21, "along c": 2.37}, "birefringence_at_long_wavelengths": 0.109, "birefringence_at_589_nm": 0.162, "abbe_number": null, "onset_of_direct_absorption_at_1_per_μm_eV": 2.73, "onset_above_band_gap_eV": 0.09, "onset_of_direct_absorption_at_10_per_μm_eV": 2.87, "direct_absorption_at_589_nm_per_μm": 0, "efficiency_of_an_ideal_solar_cell_0.5_μm_thick_by_direct_absorption_percent": 8.2}, "ground_state": {"method": "r²SCAN+U", "program": "dft", "energy_above_hull_meV_per_atom": 0, "magnetic_order": "ferrimagnetic", "kind_of_order_is_decided_in_this_method": false}, "notes_on_the_results": {"notes": ["Every transition is moved up by 1.14 eV, which makes the least direct gap 2.65 eV, as in HSE06. That is also its band gap, to within 0.02 eV.", "The transition across r²SCAN+U's least direct gap, at a point near k = (0, 0.33, 0), is weak: its Kane energy 2|p|²/m is 0.15 eV, as a mean over polarisations (0.16 along a, 0.11 along b and 0.19 along c). Several states lie at each end, and the Kane energy is summed over those at one end. The first transition at that point whose mean Kane energy is 1 eV or more lies 0.84 eV higher.", "The polarisations' onsets lie close together: their spread, from where one reaches 1 per μm to where all do, is 0.03 eV.", "Up to 10 eV, the mean ε₂, smoothed by 0.1 eV, has peaks of 1.6 at 2.9 eV, 3.4 at 3.6 eV, 3.1 at 4.4 eV and 6.5 at 8.2 eV.", "The mean index rises by 0.1674 from 656 to 486 nm, for an Abbe number of 7.7, which doesn't count, since the crystal absorbs at or near those wavelengths.", "Sunlight (AM1.5G) offers 4.6 mA/cm² above the band gap of 2.64 eV, of which a film 500 nm thick on a mirror, with no reflection at its front, absorbs 3.8. With only the radiative loss of a perfect absorber with that gap, a film's efficiency would be 8.2%.", "In a magnet one shift for all transitions is crude, and those within an ion's own shell, which colour many such crystals, are missing. Local fields, which are strong in a molecule or a molecular ion, would lower the index most along its bonds, and can halve the birefringence. r²SCAN+U misplaces the f levels of Ce, so the transitions from or to them are unreliable.", "The order of its spins splits polarisations that the given structure makes alike, so the spread of the onsets is unsure, and the birefringence may owe something to that order.", "The remaining notes are on the crystal's structure and ground state.", "Two compounds that might be among its lowest competing phases, Ce₅C₂Br₈ (structure by analogy, space group P-1, with 60 atoms in its primitive cell) and Ce₁₂C₆Br₁₇ (structure by analogy, space group C2/c, with 70 atoms in its primitive cell), went uncalculated, so the energy above the hull may be too low.", "The magnetic order is undecided, since the runs disagree on how the lowest states rank. Its opposed Ce moments are equal, as in an antiferromagnet, and it counts as ferrimagnetic only because no symmetry relates their sites."]}, "run_times": {"this_property": ["HSE06 single point with band energies, with its SCF unconverged, 2 runs (64 atoms, 4 k-points, bands at 2 k-points, spin-polarised): 16 to 41 min each on 32 vCPUs (Intel Xeon).", "PBEsol+U single point, with its SCF unconverged, 2 runs (64 atoms, 2 k-points, spin-polarised): 55 to 63 min each on 16 vCPUs (Intel Xeon).", "PBEsol+U single point, 2 runs (64 atoms, 2 k-points, spin-polarised): 2.7 min to 2.1 h each on 16 vCPUs (Intel Xeon).", "PBEsol+U search for the lowest filling of the orbitals (64 atoms, 2 k-points, spin-polarised, light settings): 2.0 h on 16 vCPUs (Intel Xeon).", "HSE06 single point with band energies (64 atoms, 4 k-points, bands at 2 k-points, spin-polarised): 2.1 h on 32 vCPUs (Intel Xeon).", "r²SCAN+U single point with independent-particle optics, with its SCF unconverged, 2 runs (64 atoms, 24 k-points, spin-polarised): 79 min (1 k-point for the optics, 357 empty bands) and 89 min (567 empty bands) on 32 vCPUs (Intel Xeon).", "r²SCAN+U single point with independent-particle optics, 2 runs (64 atoms, 24 k-points, spin-polarised): 81 min (1 k-point for the optics, 357 empty bands) and 4.7 h (567 empty bands, k·p interpolation between the k-points) on 32 vCPUs.", "Together these used 478 vCPU-hours."]}}